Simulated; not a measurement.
{"material": "NiSi₂ on AlGaSb₂(001)", "family": "semiconductors under one contact", "design": {"semiconductor": "AlGaSb2", "face": "(001)", "contact": "NiSi2"}, "name": "NiSi₂ on AlGaSb₂(001)", "semiconductor": "AlGaSb2", "semiconductor_face": "(001)", "contact": "NiSi2", "contact_structure": "fluorite type", "contact_space_group": "Fm-3m", "spin": "none, so any magnetic order is left out", "terminating_element": null, "segregated_element": null, "method": "Periodic cells of alternating semiconductor and contact, each with two interfaces and its own orientation of the contact, which takes the strain. The learned potential PET-MAD chose each cell's endings and arrangement. Our DFT code then relaxed all but the semiconductor's middle in r²SCAN (PAW, 480 eV). A barrier joins r²SCAN's Fermi level to the bulk's HSE06 band edges through the electrostatic potential in that middle, with spin–orbit coupling in the valence edge. It and the interface energy are means of the cell's two interfaces. The interface energy is against the bulk semiconductor and the strained contact, whose strain energy is the learned potential's, at the chemical potentials given, which are in the middle of any range that is left free, and against the pure element for any added atoms. That with no reservoir has each cell at the potentials that favour it least, of those that the two crystals allow with the difference between the two mixed elements held as given. A relaxation has settled once its forces are under 0.12 eV/Å and the next step promises under 0.03 eV, or once they are under 0.35 eV/Å and two steps have gained under 0.03 eV.", "check_against_measurements": {"summary": "The calculated electron barriers were compared with 84 published values, for cleanly laid metals and a few silicides on 16 semiconductors, and their difference between two semiconductors under one contact was 0.42 eV off (root mean square), or 0.38 eV without two partly finished cases. Diamond, SiC, GaN and ZnO were then set aside, as their barriers had been 0.6 to 1.2 eV off in separate checks of changing the contact, and on the other eleven it was 0.30 eV off, against 0.58 eV for predicting none, with barriers that were 0.16 eV too low on average, and nearly 0.4 eV on ZnS, ZnTe and CdTe. The difference between two contacts on one III–V crystal was worse than predicting none, and so was that between two nitrides or other such compounds on Si or Ge. On Ge, counting a later comparison, six of the seven contacts that were calculated under 0.35 eV measure 0.49 to 0.60. The ordered alloys, InAs, GaSb, AlSb, AlP, BP, BAs, BeTe, CdSe, the polar faces of CdS, compound contacts on any of these but Si and Ge, hole barriers, interface energies and the effect of changing the face are unchecked.", "properties": {"electron barrier": {"bar": "missed, with an error in a change of 0.42 eV, against a bar of 0.40 and 1.50 for predicting no change, once two partly finished cases are counted", "least_change_taken_as_resolved": "0.45 eV"}}, "failed": {"a barrier's change between two contacts on one III–V crystal": "an error in a change of 0.22 eV, against a bar of 0.40 and 0.17 for predicting no change", "a barrier's change between two nitrides or other such compounds on Si or Ge": "an error in a change of 0.36 eV, against a bar of 0.40 and 0.26 for predicting no change"}}, "notes": ["with one cell, the barrier is that of the arrangement found, and another search could give a different one", "every interface is clean and at 0 K; the search lets the outer 3 to 4 Å of each crystal mix, which for a reactive metal can take up most or all of the contact, as that may be only 11 Å thick", "the search is short and can miss the lowest arrangement, and the barriers have no image lowering or band bending", "the k-mesh is shifted to leave out the zone's centre, so states at a band's very edge aren't sampled; a negative barrier means that the Fermi level lies in the band, and its size is rough", "VASP supplied the band edges' small steps from the k-mesh to the true extrema, and the spin–orbit shift", "the two mixed elements' chemical potentials differ as the energies of formation of AlSb and GaSb do, or as nearly as the contact allows", "AlGaSb₂ is an ordered crystal, which stands for the alloy with equal parts", "a parent compound's calculated gap is 0.2 to 0.4 eV too narrow, so this crystal's is probably narrower than the real alloy's"], "caution": "Some of these results are doubtful; see the notes after them.", "electron_barrier_eV": 0.52, "hole_barrier_eV": 0.33, "hse06_band_gap_eV": 0.85, "interface_energy_J_per_m2": 0.85, "interface_energy_with_no_reservoir_J_per_m2": 1.23, "values_are": "means over the cells", "cells_without_a_result": 0, "barrier_standard_error_eV": 0.14, "barrier_standard_error_is": "from the 0.14 eV by which such a contact's cells usually scatter", "chemical_potentials_against_the_elements_eV": {"Al": -0.3, "Ga": -0.23, "Sb": -0.23, "Ni": -0.53, "Si": -0.26}, "cells": [{"contact_face": "(100)", "contact_strains_percent": [2.4, 2.4], "area_angstrom2": 76.0, "formula": "Al18Ga16Ni31Sb32Si50", "electron_barrier_eV": 0.52, "hole_barrier_eV": 0.33, "interface_energy_J_per_m2": 0.85, "rough_electron_barriers_at_the_semiconductors_upper_and_lower_faces_from_the_field_in_its_middle_eV": [0.64, 0.41], "depth_of_the_deepest_atom_whose_bonding_differs_from_the_bulks_angstrom": 4.6, "k_mesh": [4, 4, 1], "largest_force_eV_per_angstrom": 0.043, "relaxation_settled": true, "thickest_mixed_layer_angstrom": 0.1, "contact_atoms": 81, "contact_atoms_over_3.6_angstrom_from_the_semiconductors": 54, "structure_from_the_learned_potential": {"lattice_angstrom": [[8.716, 0.0, 0.0], [0.0, 8.716, 0.0], [-1.062, -4.018, 38.791]], "species": ["Ni", "Ni", "Ni", "Ni", "Ni", "Si", "Si", "Si", "Si", "Si", "Si", "Si", "Si", "Si", "Si", "Ni", "Ni", "Ni", "Ni", "Ni", "Al", "Al", "Ni", "Sb", "Sb", "Sb", "Sb", "Ga", "Ga", "Ga", "Ga", "Sb", "Sb", "Sb", "Sb", "Al", "Al", "Al", "Al", "Sb", "Sb", "Sb", "Sb", "Ga", "Ga", "Ga", "Ga", "Sb", "Sb", "Sb", "Sb", "Al", "Al", "Al", "Al", "Sb", "Sb", "Sb", "Sb", "Ga", "Ga", "Ga", "Ga", "Sb", "Sb", "Sb", "Sb", "Al", "Al", "Al", "Al", "Sb", "Sb", "Sb", "Sb", "Ga", "Ga", "Ga", "Ga", "Sb", "Sb", "Al", "Sb", "Sb", "Al", "Al", "Al", "Ni", "Ni", "Ni", "Ni", "Ni", "Si", "Si", "Si", "Si", "Si", "Si", "Si", "Si", "Si", "Si", "Ni", "Ni", "Ni", "Ni", "Ni", "Si", "Si", "Si", "Si", "Si", "Si", "Si", "Si", "Si", "Si", "Ni", "Ni", "Ni", "Ni", "Ni", "Si", "Si", "Si", "Si", "Si", "Si", "Si", "Si", "Si", "Si", "Ni", "Ni", "Ni", "Ni", "Ni", "Si", "Si", "Si", "Si", "Si", "Si", "Si", "Si", "Si", "Si"], "cartesian_positions_angstrom": [[0.503, 3.906, -13.983], [2.209, 0.416, -13.942], [7.466, 7.438, -13.926], [3.929, 5.654, -13.855], [5.623, 2.183, -13.837], [7.501, 3.019, -12.645], [1.312, 2.145, -12.61], [5.715, 6.602, -12.587], [8.384, 5.668, -12.556], [3.061, 7.421, -12.52], [3.894, 1.258, -12.491], [6.571, 0.412, -12.454], [0.475, 8.282, -12.462], [2.159, 4.737, -12.443], [4.624, 3.899, -12.373], [6.57, 4.745, -11.643], [8.315, 1.363, -11.391], [4.81, 8.246, -11.285], [1.379, 6.54, -11.278], [2.89, 2.905, -11.224], [6.898, 2.975, -10.073], [6.096, 6.357, -10.028], [4.788, 4.249, -10.005], [4.486, 1.727, -9.576], [3.474, 6.577, -9.56], [8.582, 6.667, -9.211], [0.675, 2.252, -9.232], [0.036, 0.115, -7.694], [-0.004, 4.447, -7.727], [4.297, -0.202, -7.696], [4.352, 4.271, -7.732], [6.537, 8.716, -6.152], [6.537, 4.358, -6.152], [2.179, 0.0, -6.152], [2.179, 4.358, -6.152], [6.537, 6.537, -4.608], [6.537, 2.179, -4.608], [2.179, 6.537, -4.608], [2.179, 2.179, -4.608], [8.716, 6.537, -3.064], [0.0, 2.179, -3.064], [4.358, 6.537, -3.064], [4.358, 2.179, -3.064], [0.0, 0.0, -1.532], [0.0, 4.358, -1.532], [4.358, 0.0, -1.532], [4.358, 4.358, -1.532], [6.537, 8.716, 0.0], [6.537, 4.358, 0.0], [2.179, 0.0, 0.0], [2.179, 4.358, 0.0], [6.537, 6.537, 1.544], [6.537, 2.179, 1.544], [2.179, 6.537, 1.544], [2.179, 2.179, 1.544], [8.716, 6.537, 3.088], [0.0, 2.179, 3.088], [4.358, 6.537, 3.088], [4.358, 2.179, 3.088], [0.0, 0.0, 4.62], [0.0, 4.358, 4.62], [4.358, 0.0, 4.62], [4.358, 4.358, 4.62], [6.537, 8.716, 6.152], [6.537, 4.358, 6.152], [2.179, 0.0, 6.152], [2.179, 4.358, 6.152], [6.587, 6.52, 7.754], [6.46, 2.191, 7.725], [2.186, 6.52, 7.64], [2.21, 2.196, 7.665], [0.003, 2.126, 9.134], [4.315, 6.486, 9.239], [0.106, 6.49, 9.291], [4.291, 2.301, 9.36], [3.419, -0.008, 10.353], [0.93, 0.053, 10.516], [0.594, 4.175, 10.691], [3.484, 4.467, 10.901], [5.586, 5.178, 12.776], [0.149, 6.905, 12.873], [2.104, 3.453, 12.972], [4.212, 0.11, 12.926], [6.946, 1.476, 12.904], [1.061, 0.9, 12.989], [8.191, 4.108, 13.022], [2.816, 6.138, 13.087], [2.859, 1.619, 14.462], [4.62, 6.877, 14.518], [6.383, 3.414, 14.538], [1.169, 5.097, 14.57], [8.141, 8.639, 14.613], [4.606, 2.528, 15.669], [6.374, 7.727, 15.722], [1.17, 0.781, 15.743], [2.044, 3.35, 15.732], [5.498, 5.134, 15.731], [7.215, 1.655, 15.748], [0.263, 6.866, 15.779], [2.9, 6.01, 15.758], [8.12, 4.251, 15.749], [3.751, 8.624, 15.77], [5.485, 0.777, 17.099], [2.02, 7.745, 17.123], [0.276, 2.508, 17.108], [7.239, 5.978, 17.121], [3.757, 4.263, 17.105], [8.117, 4.245, 18.38], [4.627, 2.517, 18.352], [1.142, 0.772, 18.376], [6.363, 7.742, 18.351], [2.888, 5.997, 18.379], [3.763, 8.619, 18.395], [0.267, 6.87, 18.388], [5.498, 5.118, 18.388], [2.018, 3.389, 18.377], [7.234, 1.641, 18.379], [4.634, 6.869, 19.698], [1.143, 5.129, 19.704], [6.369, 3.374, 19.704], [2.889, 1.648, 19.694], [8.106, 8.613, 19.692], [5.499, 5.121, 21.006], [2.022, 3.388, 21.003], [7.24, 1.635, 21.004], [3.762, 8.619, 21.006], [0.267, 6.876, 20.997], [1.143, 0.772, 20.992], [6.365, 7.751, 20.998], [2.895, 5.994, 21.006], [8.109, 4.261, 21.004], [4.627, 2.512, 21.006], [2.026, 7.746, 22.289], [7.229, 6.009, 22.309], [3.764, 4.251, 22.323], [0.278, 2.514, 22.291], [5.491, 0.769, 22.324], [2.884, 6.001, 23.626], [8.125, 4.26, 23.622], [4.631, 2.513, 23.639], [1.168, 0.778, 23.622], [6.336, 7.736, 23.623], [7.256, 1.659, 23.62], [3.738, 8.62, 23.66], [0.293, 6.856, 23.592], [5.486, 5.159, 23.66], [2.013, 3.364, 23.632]]}, "structure_relaxed_in_r2scan": {"lattice_angstrom": [[8.716, 0.0, 0.0], [0.0, 8.716, 0.0], [-1.072, -4.018, 38.762]], "species": ["Ni", "Ni", "Ni", "Ni", "Ni", "Si", "Si", "Si", "Si", "Si", "Si", "Si", "Si", "Si", "Si", "Ni", "Ni", "Ni", "Ni", "Ni", "Al", "Al", "Ni", "Sb", "Sb", "Sb", "Sb", "Ga", "Ga", "Ga", "Ga", "Sb", "Sb", "Sb", "Sb", "Al", "Al", "Al", "Al", "Sb", "Sb", "Sb", "Sb", "Ga", "Ga", "Ga", "Ga", "Sb", "Sb", "Sb", "Sb", "Al", "Al", "Al", "Al", "Sb", "Sb", "Sb", "Sb", "Ga", "Ga", "Ga", "Ga", "Sb", "Sb", "Sb", "Sb", "Al", "Al", "Al", "Al", "Sb", "Sb", "Sb", "Sb", "Ga", "Ga", "Ga", "Ga", "Sb", "Sb", "Al", "Sb", "Sb", "Al", "Al", "Al", "Ni", "Ni", "Ni", "Ni", "Ni", "Si", "Si", "Si", "Si", "Si", "Si", "Si", "Si", "Si", "Si", "Ni", "Ni", "Ni", "Ni", "Ni", "Si", "Si", "Si", "Si", "Si", "Si", "Si", "Si", "Si", "Si", "Ni", "Ni", "Ni", "Ni", "Ni", "Si", "Si", "Si", "Si", "Si", "Si", "Si", "Si", "Si", "Si", "Ni", "Ni", "Ni", "Ni", "Ni", "Si", "Si", "Si", "Si", "Si", "Si", "Si", "Si", "Si", "Si"], "cartesian_positions_angstrom": [[0.532, 3.902, -13.979], [2.221, 0.425, -13.942], [7.505, 7.42, -13.937], [3.941, 5.662, -13.843], [5.613, 2.186, -13.844], [7.508, 3.017, -12.664], [1.314, 2.139, -12.617], [5.742, 6.623, -12.611], [8.382, 5.655, -12.577], [3.06, 7.427, -12.53], [3.887, 1.275, -12.495], [6.575, 0.405, -12.504], [0.495, 8.28, -12.469], [2.164, 4.745, -12.456], [4.6, 3.882, -12.379], [6.554, 4.743, -11.676], [8.301, 1.353, -11.419], [4.827, 8.256, -11.302], [1.384, 6.527, -11.268], [2.866, 2.924, -11.193], [6.905, 2.984, -10.102], [6.108, 6.35, -10.053], [4.811, 4.239, -9.994], [4.507, 1.716, -9.602], [3.492, 6.601, -9.55], [8.585, 6.654, -9.212], [0.681, 2.232, -9.271], [0.046, 0.098, -7.702], [0.009, 4.428, -7.738], [4.285, -0.164, -7.697], [4.358, 4.288, -7.734], [6.537, 8.716, -6.152], [6.537, 4.358, -6.152], [2.179, 0.0, -6.152], [2.179, 4.358, -6.152], [6.537, 6.537, -4.608], [6.537, 2.179, -4.608], [2.179, 6.537, -4.608], [2.179, 2.179, -4.608], [8.716, 6.537, -3.064], [0.0, 2.179, -3.064], [4.358, 6.537, -3.064], [4.358, 2.179, -3.064], [0.0, 0.0, -1.532], [0.0, 4.358, -1.532], [4.358, 0.0, -1.532], [4.358, 4.358, -1.532], [6.537, 8.716, 0.0], [6.537, 4.358, 0.0], [2.179, 0.0, 0.0], [2.179, 4.358, 0.0], [6.537, 6.537, 1.544], [6.537, 2.179, 1.544], [2.179, 6.537, 1.544], [2.179, 2.179, 1.544], [8.716, 6.537, 3.088], [0.0, 2.179, 3.088], [4.358, 6.537, 3.088], [4.358, 2.179, 3.088], [0.0, 0.0, 4.62], [0.0, 4.358, 4.62], [4.358, 0.0, 4.62], [4.358, 4.358, 4.62], [6.537, 8.716, 6.152], [6.537, 4.358, 6.152], [2.179, 0.0, 6.152], [2.179, 4.358, 6.152], [6.566, 6.515, 7.764], [6.474, 2.195, 7.72], [2.172, 6.518, 7.656], [2.216, 2.198, 7.665], [0.012, 2.141, 9.131], [4.29, 6.462, 9.272], [0.083, 6.486, 9.308], [4.306, 2.266, 9.358], [3.384, -0.023, 10.384], [0.896, 0.072, 10.535], [0.597, 4.173, 10.714], [3.549, 4.395, 10.91], [5.545, 5.16, 12.8], [0.149, 6.92, 12.94], [2.122, 3.48, 13.001], [4.225, 0.134, 12.948], [6.989, 1.488, 12.923], [1.066, 0.878, 13.016], [8.166, 4.148, 13.081], [2.803, 6.185, 13.152], [2.85, 1.637, 14.472], [4.618, 6.881, 14.554], [6.374, 3.421, 14.575], [1.178, 5.09, 14.608], [8.152, 8.649, 14.667], [4.597, 2.539, 15.702], [6.383, 7.72, 15.75], [1.176, 0.792, 15.781], [2.045, 3.353, 15.764], [5.502, 5.138, 15.766], [7.223, 1.67, 15.779], [0.271, 6.866, 15.815], [2.903, 6.012, 15.799], [8.12, 4.245, 15.784], [3.743, 8.627, 15.773], [5.473, 0.781, 17.106], [2.026, 7.757, 17.15], [0.28, 2.522, 17.141], [7.245, 5.973, 17.147], [3.761, 4.262, 17.132], [8.119, 4.249, 18.402], [4.634, 2.522, 18.363], [1.142, 0.778, 18.388], [6.365, 7.747, 18.351], [2.894, 6.003, 18.389], [3.765, 8.618, 18.406], [0.268, 6.876, 18.402], [5.503, 5.112, 18.404], [2.02, 3.395, 18.399], [7.226, 1.646, 18.379], [4.641, 6.865, 19.691], [1.15, 5.14, 19.709], [6.37, 3.368, 19.706], [2.896, 1.651, 19.69], [8.095, 8.626, 19.68], [5.502, 5.12, 20.998], [2.03, 3.391, 20.991], [7.242, 1.636, 20.999], [3.77, 8.622, 20.989], [0.264, 6.89, 20.984], [1.14, 0.773, 20.973], [6.367, 7.756, 20.985], [2.902, 5.993, 20.997], [8.111, 4.263, 20.998], [4.629, 2.509, 20.996], [2.03, 7.756, 22.255], [7.228, 6.016, 22.287], [3.77, 4.244, 22.31], [0.287, 2.515, 22.266], [5.489, 0.767, 22.301], [2.876, 6.009, 23.585], [8.132, 4.263, 23.582], [4.646, 2.508, 23.609], [1.176, 0.784, 23.587], [6.342, 7.745, 23.594], [7.265, 1.645, 23.574], [3.735, 8.63, 23.621], [0.299, 6.86, 23.548], [5.498, 5.151, 23.629], [2.012, 3.369, 23.6]]}}], "notes_on_the_results": {"notes": ["the search could add or remove atoms at the chemical potentials given, as if from a reservoir, and the interface energy includes what that gained; had the two crystals been their only source, with pure elements left over or the alloy's proportions shifted, the same cells would give 1.23 J/m², or less if those elements reacted in turn", "along (001) this ordered alloy is a stack of pure planes, and the search tried only three of each face's four endings, so which parent compound's layer meets the contact, and a surplus of up to a plane, may come from that limit or from only a slight preference"]}, "run_times": ["structure search with the learned potential PET-MAD, 2 runs (119 to 147 atoms): 554 to 626 s each on 16 vCPUs (Intel Xeon).", "r²SCAN relaxation in our DFT code (147 atoms): 175 s on 16 vCPUs (Intel Xeon).", "r²SCAN single point in our DFT code (147 atoms): 1,621 s on 16 vCPUs (Intel Xeon)."]}